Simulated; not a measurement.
{"formula": "Sc2RuSnC", "space_group": "P4/mmm", "property": "band gap", "method": {"name": "HSE06, without phonons or spin–orbit coupling", "program": "dft", "known_error": "In our tests HSE06 closed several narrow gaps, of up to 0.3 eV, and an optical one of 0.75 eV. A zero can also be false where the real crystal has a lower symmetry."}, "values": {"band_gap_eV": 0.0, "band_gap_with_spin_orbit_eV": null}, "structure": {"cell": {"a": 4.565, "c": 3.988}, "sites": [["Sc", "2e", 0, 0.5, 0.5], ["Ru", "1a", 0, 0, 0], ["Sn", "1c", 0.5, 0.5, 0], ["C", "1b", 0, 0, 0.5]], "relaxed_in": "r²SCAN", "starting_structure": "a calculated one from the Alexandria database"}, "ground_state": {"method": "r²SCAN", "program": "dft", "energy_above_hull_meV_per_atom": 99, "band_gap_eV": 0.0, "band_gap_with_spin_orbit_eV": 0.0, "magnetic_order": "none"}, "notes_on_the_results": {"notes": ["HSE06 with spin–orbit coupling wasn't run, since so plain a metal would have no gap with it either."]}, "run_times": {"this_property": ["HSE06 single point with band energies (5 atoms, 250 k-points, bands at 8 k-points): 28 s on 16 vCPUs (Intel Xeon)."]}}